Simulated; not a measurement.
{"formula": "HfVSn4", "space_group": "I4/mcm", "property": "relaxed structure and formation energy", "method": {"name": "r²SCAN", "program": "dft", "known_error": "On magnetic metals in our tests, it missed measured formation enthalpies by 0.08 eV per atom and volumes by 2% on average. Its competing phases and elements may have used any of our builds. Put on one zero, their energies agreed within 0.13 meV per atom in nine of ten, but about one magnetic run in fifty ended in another state."}, "notes": ["A learned potential took the relaxation's first steps, and DFT finished it. No distortion of lower symmetry was looked for, except any that an order of spins or orbitals brings, so the crystal may be unstable against one.", "The values with spin–orbit coupling rest on a further run, with no atom moved and the spins started along c. All the others leave it out.", "The hull is built from a list of measured and predicted phases of these elements, in the same method. Most of those were relaxed by a learned potential and then loosely by DFT, which in a few left the potential's cell as it was.", "In our tests the cohesive energies of 22 transition metals missed by 0.4 eV per atom on average, and a compound carries its elements' errors in proportion.", "The states at the Fermi level are averaged over about 0.1 eV.", "The formation energy is relative to hcp Hf, bcc V and grey Sn.", "Our list of phases has no other structure of this formula, so none was compared.", "r²SCAN puts grey tin, the reference for Sn, about 0.1 eV per atom too far below white tin, the metal (against the real difference in Mehl et al., arXiv:2010.07168). So a metal's formation energy can be about 0.1 eV too high for each Sn atom, as our fit to measured intermetallics also finds, with a wide scatter. That changes its energy above the hull only where elemental Sn is a competing phase.", "r²SCAN can give a metal moments that are too large, or that the real one lacks, and can choose the wrong order."], "structure": {"cell": {"a": 6.864, "c": 11.528}, "sites": [["Hf", "4c", 0, 0, 0], ["V", "4a", 0, 0, 0.25], ["Sn", "16l", 0.1575, 0.6575, 0.1372]], "relaxed_in": "r²SCAN", "before_relaxation": {"source": "a calculated one from the Alexandria database", "space_group": "I4/mcm", "cell": {"a": 6.9, "c": 11.483}, "sites": [["Hf", "4c", 0, 0, 0], ["V", "4a", 0, 0, 0.25], ["Sn", "16l", 0.1593, 0.6593, 0.1385]]}}, "values": {"formation_energy_eV_per_atom": -0.078, "energy_above_hull_meV_per_atom": 105, "cohesive_energy_eV_per_atom": 4.09, "band_gap_eV": 0.0, "states_at_fermi_level_per_eV_per_atom": 0.42, "unenhanced_sommerfeld_coefficient_mJ_per_K2_per_mol_of_atoms": 0.99, "density_g_per_cm3": 8.61, "volume_Å3_per_atom": 22.63, "magnetic_order": "ferromagnetic", "kind_of_order_is_decided_in_this_method": true, "net_moment_μB_per_formula_unit": 0.94, "formation_energy_with_spin_orbit_eV_per_atom": -0.077, "band_gap_with_spin_orbit_eV": 0.0, "states_at_fermi_level_with_spin_orbit_per_eV_per_atom": 0.41, "dimensions_of_bonding": 3, "is_polar": false, "nearest_neighbours_Å": {"Hf–V": 2.88, "V–Sn": 2.9}, "neighbours": {"Hf": "2 V at 2.88 Å and 8 Sn at 3.03 Å", "V": "2 Hf at 2.88 Å and 8 Sn at 2.90 Å", "Sn": "2 V at 2.90 Å, 2 Hf at 3.03 Å and 5 Sn (1 at 3.06, 2 at 3.16 and 2 at 3.38 Å)"}, "lowest_mixture_of_other_formulas": [{"formula": "HfSn2", "space_group": "P6_222", "share_of_atoms": 0.417, "formation_energy_eV_per_atom": -0.264, "structure_is_from": "the Materials Project"}, {"formula": "HfV6Sn6", "space_group": "P6/mmm", "share_of_atoms": 0.361, "formation_energy_eV_per_atom": -0.202, "structure_is_by_analogy": true}, {"formula": "Sn", "share_of_atoms": 0.222}], "energy_above_that_mixture_meV_per_atom": 105}, "run_times": {"relaxation_and_ground_state": ["The learned potential PET-OMat, first guess at the structure, which DFT may not use (12 atoms): 10 s on 4 vCPUs (AMD EPYC).", "r²SCAN single point, 5 runs (12 atoms): from 10 s (200 k-points, light settings) to 42 s (6×6×6 k-mesh, spin-polarised, light settings) on 4 vCPUs, summing to 2.2 min.", "r²SCAN single point, 10 runs (spin-polarised): from 14 s (24 atoms, 100 k-points, light settings) to 2.6 min (48 atoms, 100 k-points) on 16 vCPUs, summing to 7.5 min.", "r²SCAN relaxation, 4 runs (spin-polarised): from 24 s (12 atoms, 400 k-points, 3 steps) to 2.0 min (48 atoms, 100 k-points, 4 steps) on 16 vCPUs (Intel Xeon), summing to 3.6 min.", "r²SCAN single point with band energies (12 atoms, 400 k-points, bands at 90 k-points, spin-polarised): 46 s on 16 vCPUs (Intel Xeon).", "r²SCAN single point with density of states (12 atoms, 75 k-points, 600-point k-mesh for the density of states, spin-polarised): 23 s on 16 vCPUs (Intel Xeon).", "r²SCAN+SOC single point with density of states (12 atoms, 75 k-points, 600-point k-mesh for the density of states): 56 s on 16 vCPUs (Intel Xeon).", "Together these used 3.7 vCPU-hours."]}}